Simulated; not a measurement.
{"formula": "Tl3Al13S21", "space_group": "Cm", "property": "spin–orbit splittings at the band edges", "method": {"name": "r²SCAN with spin–orbit coupling", "program": "dft", "known_error": "In our tests on 11 semiconductors with no atom heavier than tellurium, r²SCAN's split-off energies were typically 5% under the measured ones (in Carrier and Wei, arXiv:cond-mat/0403409), while its gaps are usually too narrow, and its spin splittings have had only one test against measurement (Sakano et al., arXiv:1205.3005)."}, "notes": ["The bands, and so the gap, were made self-consistent with spin–orbit coupling, with no atom moved.", "The ground state's gap with the coupling is from another run, whose band edges were sought in another way.", "Coordinates of k are in the reciprocal axes of the conventional cell.", "The remaining notes are on the crystal's structure and ground state.", "The gap in r²SCAN is typically 20 to 30% too narrow, by our tests.", "With spin–orbit coupling a gap in r²SCAN is usually too narrow, so it needn't be nearer the real one than the gap without."], "caution": "The crystal's structure or ground state is in some doubt; see the notes after the results.", "structure": {"cell": {"a": 25.377, "b": 15.017, "c": 9.315, "beta": 103.71}, "sites": [["Tl", "2a", 0, 0, 0], ["Tl", "2a", 0.0698, 0, 0.5511], ["Tl", "2a", 0.2912, 0, 0.6268], ["Tl", "2a", 0.3605, 0, 0.2058], ["Tl", "2a", 0.6331, 0, 0.3172], ["Tl", "2a", 0.7637, 0, 0.9847], ["Al", "2a", 0.5887, 0, 0.8818], ["Al", "2a", 0.8964, 0, 0.553], ["Al", "4b", 0.0203, 0.3715, 0.5419], ["Al", "4b", 0.0319, 0.2497, 0.2268], ["Al", "4b", 0.0936, 0.2665, 0.8953], ["Al", "4b", 0.1517, 0.2537, 0.5598], ["Al", "4b", 0.1634, 0.1211, 0.2255], ["Al", "4b", 0.2124, 0.1242, 0.8816], ["Al", "4b", 0.2674, 0.3757, 0.5326], ["Al", "4b", 0.2803, 0.2497, 0.225], ["Al", "4b", 0.3423, 0.2537, 0.8914], ["Al", "4b", 0.3975, 0.2663, 0.5574], ["Al", "4b", 0.4084, 0.3732, 0.2162], ["Al", "4b", 0.4609, 0.1269, 0.8806], ["S", "2a", 0.1215, 0, 0.2773], ["S", "2a", 0.2594, 0, 0.9499], ["S", "2a", 0.5085, 0, 0.9588], ["S", "2a", 0.5653, 0, 0.629], ["S", "2a", 0.8163, 0, 0.6292], ["S", "2a", 0.8742, 0, 0.299], ["S", "4b", 0.0056, 0.3786, 0.3011], ["S", "4b", 0.0138, 0.253, 0.9684], ["S", "4b", 0.0715, 0.2529, 0.6419], ["S", "4b", 0.1246, 0.2443, 0.3051], ["S", "4b", 0.1352, 0.1339, 0.9692], ["S", "4b", 0.139, 0.3862, 0.9788], ["S", "4b", 0.188, 0.1229, 0.6369], ["S", "4b", 0.1938, 0.3813, 0.6215], ["S", "4b", 0.2496, 0.3769, 0.2881], ["S", "4b", 0.2529, 0.1219, 0.3008], ["S", "4b", 0.2628, 0.2478, 0.9685], ["S", "4b", 0.319, 0.2539, 0.6348], ["S", "4b", 0.3743, 0.2485, 0.306], ["S", "4b", 0.3785, 0.3825, 0.9732], ["S", "4b", 0.3837, 0.1231, 0.9467], ["S", "4b", 0.4423, 0.133, 0.627], ["S", "4b", 0.4473, 0.3827, 0.6376], ["S", "4b", 0.4986, 0.3782, 0.2837]], "relaxed_in": "r²SCAN", "starting_structure": "a measured one from the Crystallography Open Database"}, "values": {"r²SCAN_gap_without_the_coupling_eV": 3.53, "r²SCAN_gap_with_the_coupling_eV": 3.26, "valence_top_at": "near k = (0.08, 0.42, −0.5)", "conduction_bottom_at": "near k = (0.67, 0, −0.38)", "valence_spin_splitting_meV": 2, "valence_spin_splitting_coefficient_α_eV_Å": "under 0.05", "conduction_spin_splitting_meV": 77, "conduction_spin_splitting_coefficient_α_eV_Å": 0.44}, "ground_state": {"method": "r²SCAN", "program": "dft", "energy_above_hull_meV_per_atom": 0, "magnetic_order": "none"}, "notes_on_the_results": {"notes": ["Without the coupling, neither edge is a threefold level that lies clear of the other bands, so no split-off energy is given.", "Spins at the valence edge: the band's two branches lie 2.4 meV apart. The edge lies 0.112 Å⁻¹ from the zone-boundary point k = (0.5, 0.5, −0.5), where time reversal makes them meet, and 1.1 meV higher than the band there. Near that point they have no splitting that is linear in k, or one with a coefficient under 0.05 eV Å. The fit gives about 0.015, which is too small to be resolved here.", "Spins at the conduction edge: the band's two branches lie 77 meV apart. The edge lies 0.106 Å⁻¹ from the zone-boundary point k = (1, 0, −0.5), where time reversal makes them meet, and 23 meV lower than the band there. Near that point they part by 2αk, with a linear coefficient α of 0.44 eV Å roughly along [1 0 −2], 0.13 along [0 1 0], and next to nothing at right angles to both. The spins keep mostly to one axis, along [0 1 0]. Their component along it makes up 98% of their squared length, with each direction of k weighted by its splitting squared. But the spin–orbit field that splits the branches keeps less to one axis than the spins do, since they follow it more fully along some axes than along others. The field's share, which is the largest α² over the sum of α² along α's three principal axes, is 92%, and counts as the overall share. Rashba's pattern makes up 46% of the spins' squared length, with the same weights.", "The remaining notes are on the crystal's structure and ground state.", "The ground state's band edges weren't searched for again with spin–orbit coupling, so its gap with that may be too wide."]}, "run_times": {"this_property": ["r²SCAN+SOC single point with band energies (74 atoms, 9 k-points, with a search for the band edges over many further k-points): 11 min on 16 vCPUs (AMD EPYC)."]}}